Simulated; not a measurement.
{"formula": "Ti4Mn2In5", "space_group": "P2/m", "property": "plasma frequency and Fermi velocity", "method": {"name": "r²SCAN", "program": "The DFT code and BoltzTraP2 26.3.1", "known_error": "In our tests on 28 metals, its plasma frequencies missed the measured ones by 13% in the median and were mostly too high, most of all in the magnets Fe and FeSn, at 1.7 and 2.6 times the measured."}, "notes": ["BoltzTraP2 interpolated the bands from 1001 irreducible k-points. The sums over the Fermi surface are at 300 K, without spin–orbit coupling. The plasma frequency is Drude's, unscreened. All electrons are taken to have one mean free path λ, which isn't calculated. Correlations that make electrons heavier are left out.", "These are the figures of the magnetic order that is given, and can change much with that order.", "The remaining notes are on the crystal's structure and ground state.", "r²SCAN can give a metal moments that are too large, or that the real one lacks, and can choose the wrong order."], "structure": {"cell": {"a": 7.462, "b": 3.098, "c": 9.031, "beta": 94.87}, "sites": [["Ti", "2m", 0.3002, 0, 0.1507], ["Ti", "2m", 0.2969, 0, 0.5677], ["Mn", "2n", 0.4209, 0.5, 0.3664], ["In", "1b", 0, 0.5, 0], ["In", "2n", 0.0399, 0.5, 0.3364], ["In", "2n", 0.3552, 0.5, 0.8633]], "relaxed_in": "r²SCAN", "starting_structure": "a calculated one from the Open Quantum Materials Database"}, "values": {"plasma_frequency_eV": 2.44, "rms_fermi_velocity_1e5_m_per_s": 2.87, "resistivity_times_mean_free_path_1e-16_ohm_m2": 25.5, "lowest_plasma_frequency_eV": 1.05, "highest_plasma_frequency_eV": 3.67, "resistivity_times_mean_free_path_along_best_axis_1e-16_ohm_m2": 11.7, "resistivity_times_mean_free_path_along_worst_axis_1e-16_ohm_m2": 113}, "ground_state": {"method": "r²SCAN", "program": "dft", "energy_above_hull_meV_per_atom": 45, "magnetic_order": "antiferromagnetic"}, "notes_on_the_results": {"notes": ["The plasma frequency is 3.67 eV along b, 1.81 at 15° from [101] and 1.05 at 22° from a, with a root mean square of 2.44. On their own k-mesh, these sums have 0.52 states per eV and atom at the Fermi level.", "The resistivity times λ is 11.7 × 10⁻¹⁶ Ω m² along b, 42.8 at 14° from [101] and 113 at 22° from a, with a harmonic mean of 25.5."]}, "run_times": {"this_property": ["r²SCAN single point with band energies, 9 runs (22 atoms, 240 k-points, spin-polarised): from 48 s (bands at 55 k-points) to 3.5 min (bands at 320 k-points) on 16 vCPUs (AMD EPYC), summing to 20 min.", "BoltzTraP2, band interpolation and Boltzmann transport, 4 runs (22 atoms): from 4 s (26 bands, 55 irreducible k-points) to 9 s (28 bands, 1,001 irreducible k-points) on 4 vCPUs (Intel Xeon), summing to 22 s.", "Together these used 5.4 vCPU-hours."]}}